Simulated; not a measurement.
{"formula": "CrFe2AlC", "space_group": "P4/mmm", "property": "electric field gradients and quadrupole couplings", "method": {"name": "r²SCAN", "program": "dft", "known_error": "In our tests on 74 crystals, none a known magnet or with a U, 83 quadrupole couplings lay typically 10% from the measured ones, but small ones can be far off, and in four salts with nearly degenerate d orbitals Fe's Mössbauer splittings were mostly 1.6 to 3 times too large."}, "notes": ["The gradients are for atoms at rest. Vzz is the tensor's principal value of largest size. A coupling is the size of eQVzz/h, for the isotope's tabulated quadrupole moment Q (Stone, IAEA, INDC(NDS)-0833, 2021).", "The remaining notes are on the crystal's structure and ground state.", "r²SCAN puts the magnetic metals Cr, Fe and Co too low in energy beside many of their compounds, so one that has been made can seem unstable, most of all where that element is among its competing phases.", "r²SCAN can give a metal moments that are too large, or that the real one lacks, and can choose the wrong order."], "caution": "Some of these results are doubtful; see the notes after them.", "structure": {"cell": {"a": 3.808, "c": 3.859}, "sites": [["Cr", "1a", 0, 0, 0], ["Fe", "2e", 0, 0.5, 0.5], ["Al", "1c", 0.5, 0.5, 0], ["C", "1b", 0, 0, 0.5]], "relaxed_in": "r²SCAN", "starting_structure": "a calculated one from the Alexandria database"}, "values": {"sites": {"Cr": {"Vzz_1e21_V_per_m2": -12.2, "asymmetry": 0.02, "isotope": "53Cr", "quadrupole_coupling_size_MHz": 44.3, "highest_NQR_line_MHz": 22.2}, "Fe": {"Vzz_1e21_V_per_m2": -10.3, "asymmetry": 0.25}, "Al": {"Vzz_1e21_V_per_m2": 0.99, "asymmetry": 0.12, "Vzz_axis": "along c", "isotope": "27Al", "quadrupole_coupling_size_MHz": 3.52, "highest_NQR_line_MHz": 1.05}, "C": {"Vzz_1e21_V_per_m2": -0.79, "asymmetry": 0.39}}}, "ground_state": {"method": "r²SCAN", "program": "dft", "energy_above_hull_meV_per_atom": 124, "magnetic_order": "ferrimagnetic"}, "notes_on_the_results": {"notes": ["Among the atoms of Al, Vzz lies along 2 different directions.", "By Löwdin's projections, Al's p orbital along the axis of Vzz holds 0.83 electrons, and the two across it 0.85 each on average. These counts move charge from anions to cations, so they compare only between sites with like neighbours, and to about 0.03 electron. In our tests an imbalance of under 0.2 electron followed the gradient poorly.", "At Cr, Fe and C, a coarser mesh of k-points may change the gradient by up to a quarter, or by 0.04 × 10²¹ V/m² where it is small.", "The gradients are those of the magnetic state, whose order, uneven filling of the orbitals or slight distortion can give a site a gradient or an asymmetry that the structure's symmetry forbids. Where it makes a site's atoms differ, the largest is given. Vzz runs from −10.3 to −8.8 at Fe. An NQR line leaves out the hyperfine field of that order, which would split it."]}, "run_times": {"this_property": ["r²SCAN single point with electric field gradients, 2 runs (10 atoms, spin-polarised): 58 s (12×12×12 k-mesh) and 1.9 min (15×15×15 k-mesh) on 16 vCPUs (AMD EPYC).", "r²SCAN single point (10 atoms, 9×9×9 k-mesh, spin-polarised): 31 s on 16 vCPUs (AMD EPYC).", "Together these used 54 vCPU-minutes."]}}